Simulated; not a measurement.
{"formula": "ZrAs2Te", "space_group": "Pm", "property": "orbital make-up of the electronic states", "method": {"name": "r²SCAN+rVV10, with Löwdin's projections of the states", "program": "our DFT code", "known_error": "In our tests on 61 crystals, our DFT code and VASP agreed within 0.05 eV on a centre and 1 point on a share nine times in ten, but another choice of orbitals often changes a share by 10 to 60% of itself, and typically moves a centre by 0.1 eV, or by 0.3 for an early metal's d and 0.7 for a metal's p."}, "notes": ["Our DFT code projects the states on free atoms' orbitals, made orthogonal by Löwdin's method, and our own script averages over energy, so counts and shares are approximate.", "A shell's centre is the mean energy of the middle 80% of its filled states, over all its element's atoms, and its marks are the means around their 10% and 90% points. Its count includes its share of the bonds, so a formally empty shell has one too.", "Energies are from the valence-band top, and states are counted down to −17 eV. A shell may have gaps between its marks, so its centre is a mean and needn't be a level. Weight in a distant band can pull a mark far out, and the centre too.", "The shares of the highest filled and the lowest empty state are means over any states that are degenerate with them. Those within 0.3 eV can differ, since a flatter band nearby can outweigh that state.", "The rest of the states lies in shells that aren't named, such as most elements' outer s, or in no orbital, as between the atoms. Most metals' empty p shells aren't projected on, so their neighbours' counts and shares take in part of that weight.", "These states are calculated without spin–orbit coupling, which would split Te 5p, and could mix or swap the make-up of the band edges."], "caution": "The crystal's structure or ground state is in some doubt; see the notes after the results.", "structure": {"cell": {"a": 3.793, "b": 3.712, "c": 7.194, "beta": 91.5}, "sites": [["Zr", "1a", 0, 0, 0], ["As", "1a", 0.4665, 0, 0.7117], ["As", "1b", 1.0334, 0.5, 0.6812], ["Te", "1b", 0.5021, 0.5, 0.1863]], "relaxed_in": "r²SCAN+rVV10", "starting_structure": "a calculated one from the Alexandria database"}, "values": {"filled_shells": {"Zr 4d": {"electrons_per_atom": 3.0, "centre_eV": -2.29, "lower_mark_eV": -7.7, "upper_mark_eV": -0.5}, "As 4s": {"electrons_per_atom": 1.7, "centre_eV": -10.28, "lower_mark_eV": -13.4, "upper_mark_eV": -3.5}, "As 4p": {"electrons_per_atom": 3.3, "centre_eV": -2.99, "lower_mark_eV": -8.3, "upper_mark_eV": -0.7}, "Te 5s": {"electrons_per_atom": 1.8, "centre_eV": -10.96, "lower_mark_eV": -11.5, "upper_mark_eV": -8.3}, "Te 5p": {"electrons_per_atom": 4.4, "centre_eV": -2.5, "lower_mark_eV": -4.3, "upper_mark_eV": -1.0}}, "shares_within_0.3_eV_of_the_valence_band_top_percent": {"As 4p": 45, "Zr 4d": 31, "As 4s": 11, "Te 5p": 10, "Te 5s": 1, "the rest": 2}, "shares_within_0.3_eV_of_the_conduction_band_bottom_percent": {"Zr 4d": 61, "As 4p": 27, "As 4s": 5, "Te 5p": 2, "the rest": 5}, "shares_of_the_highest_filled_state_percent": {"As 4p": 56, "Zr 4d": 18, "As 4s": 13, "Te 5p": 8, "Te 5s": 1, "the rest": 3}, "shares_of_the_lowest_empty_state_percent": {"Zr 4d": 59, "As 4p": 31, "As 4s": 5, "the rest": 6}}, "ground_state": {"method": "r²SCAN+rVV10", "program": "our DFT code", "energy_above_hull_meV_per_atom": 100, "magnetic_order": "none"}, "notes_on_the_results": {"notes": ["The remaining notes are on the crystal's structure and ground state.", "In r²SCAN+rVV10, a gap as narrow as this crystal's is often half the real one, or less."]}, "run_times": {"this_property": ["Our DFT code, r²SCAN+rVV10 single point with density of states (4 atoms, 256 k-points, 1,800-point k-mesh for the density of states): 23 s on 16 vCPUs (Intel Xeon)."]}}